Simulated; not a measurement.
{"series": "Capture at the levels of V_Al in rhombohedral LaAlO₃", "what_changes": "the charge", "about": "These values are gathered from the members' own records, and the series may have further members that aren't given here. A pair of members is compared in the methods that have both. The methods disagree on it if two put it in opposite orders, each by more than any stated margin, and it's otherwise too close to tell if one is within that margin. Signs are counted likewise. A percentage is null where the mean size is within the margin. Agreement between methods doesn't show that they're right.", "quantities": [{"quantity": "the level above the valence band, in eV", "methods_and_checks": ["DFT, in supercells of 120 to 224 sites, with the screened hybrid HSE06, r²SCAN with 1/ε∞ of exact exchange (DD-r²SCAN), the middle-range hybrid HISS and plain r²SCAN. Each has its own band edges and its own curves, along the line between the two charges' minima. A small v is a vacancy. HSE06's levels passed their lab check, missing 55 measured ones, mostly in Si, Ge and GaN, by 0.13 eV on average (10% of the gap), while HISS's and r²SCAN's failed it. HSE06's differences within a host missed by 0.14 eV, nearly their own mean size, its only three in oxides were about 0.4 eV too shallow, and no gate oxide or silicon nitride was checked."], "members": [{"member": "(+2/+1)", "note": "Its own record has further notes.", "HSE06": 1.58, "DD-r²SCAN": 1.83, "HISS": 1.57, "r²SCAN": 1.39}, {"member": "(+1/0)", "HSE06": 2.71, "DD-r²SCAN": 2.97, "HISS": 2.9, "r²SCAN": 2.27}, {"member": "(0/-1)", "HSE06": 4.31, "DD-r²SCAN": 4.69, "HISS": 4.83, "r²SCAN": 3.5}], "agreement": {"margin": 0.03, "all methods": {"on_each_member's_sign": {"agree": 3, "disagree": 0}, "on_each_pair's_order": {"agree": 3, "disagree": 0}}, "DD-r²SCAN against HSE06": {"on_each_member's_sign": {"agree": 3, "disagree": 0}, "on_each_pair's_order": {"agree": 3, "disagree": 0}, "mean_difference": 0.297, "mean_absolute_difference_as_percent_of_the_mean_size": 10.3, "mean_absolute_difference_in_changes_between_members_as_percent_of_their_mean_size": 4.8}, "HISS against HSE06": {"on_each_member's_sign": {"agree": 3, "disagree": 0}, "on_each_pair's_order": {"agree": 3, "disagree": 0}, "mean_difference": 0.233, "mean_absolute_difference_as_percent_of_the_mean_size": 8.4, "mean_absolute_difference_in_changes_between_members_as_percent_of_their_mean_size": 19.4}, "r²SCAN against HSE06": {"on_each_member's_sign": {"agree": 3, "disagree": 0}, "on_each_pair's_order": {"agree": 3, "disagree": 0}, "mean_difference": -0.48, "mean_absolute_difference_as_percent_of_the_mean_size": 16.7, "mean_absolute_difference_in_changes_between_members_as_percent_of_their_mean_size": 22.7}}}, {"quantity": "the mean of the two charges' relaxation energies, in eV", "methods_and_checks": ["DFT, in supercells of 120 to 224 sites, with the screened hybrid HSE06, r²SCAN with 1/ε∞ of exact exchange (DD-r²SCAN), the middle-range hybrid HISS and plain r²SCAN. Each has its own band edges and its own curves, along the line between the two charges' minima. A small v is a vacancy. These missed their lab check: 20 in HSE06, mostly in GaN, were too large by 0.17 eV on average (53% of their mean), as an offset and not a factor, though changes within a host were good to 28%."], "members": [{"member": "(+2/+1)", "note": "Its own record has further notes.", "HSE06": 0.93, "DD-r²SCAN": 0.97, "HISS": 1.02, "r²SCAN": 0.82}, {"member": "(+1/0)", "HSE06": 1.03, "DD-r²SCAN": 1.07, "HISS": 1.13, "r²SCAN": 0.91}, {"member": "(0/-1)", "HSE06": 0.99, "DD-r²SCAN": 1.03, "HISS": 1.09}]}, {"quantity": "the classical barrier to capturing an electron, in eV, where the level is in the gap and the curves give one under 2.5", "methods_and_checks": ["DFT, in supercells of 120 to 224 sites, with the screened hybrid HSE06, r²SCAN with 1/ε∞ of exact exchange (DD-r²SCAN), the middle-range hybrid HISS and plain r²SCAN. Each has its own band edges and its own curves, along the line between the two charges' minima. A small v is a vacancy. These missed their lab check: half of 16 in HSE06 were 0.12 to 2.3 eV where the measured activation energy is under 0.09, so a high one doesn't show that the real capture is slow."], "members": [{"member": "(+2/+1)", "note": "Its own record has further notes. HSE06's and r²SCAN's rest on an extended curve."}, {"member": "(+1/0)", "note": "DD-r²SCAN's, HISS's and r²SCAN's rest on an extended curve."}, {"member": "(0/-1)", "note": "r²SCAN's rests on an extended curve.", "HSE06": 0.01, "DD-r²SCAN": 0.08, "HISS": 0.01, "r²SCAN": 0.0}]}, {"quantity": "the classical barrier to capturing a hole, in eV, where the level is in the gap and the curves give one under 2.5", "methods_and_checks": ["DFT, in supercells of 120 to 224 sites, with the screened hybrid HSE06, r²SCAN with 1/ε∞ of exact exchange (DD-r²SCAN), the middle-range hybrid HISS and plain r²SCAN. Each has its own band edges and its own curves, along the line between the two charges' minima. A small v is a vacancy. These missed their lab check: half of 16 in HSE06 were 0.12 to 2.3 eV where the measured activation energy is under 0.09, so a high one doesn't show that the real capture is slow."], "members": [{"member": "(+2/+1)", "note": "Its own record has further notes.", "HISS": 0.08}, {"member": "(+1/0)", "note": "HSE06's, DD-r²SCAN's and HISS's rest on an extended curve."}, {"member": "(0/-1)", "note": "HSE06's is over 2.5. r²SCAN's rests on an extended curve."}]}]}